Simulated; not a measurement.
{"formula": "LaY3(BO3)4", "space_group": "R32", "property": "piezoelectric response", "method": {"name": "r²SCAN, from the Berry phases and stresses of strained cells, the Born charges and the vibrations at Γ, at 0 K", "program": "dft", "known_error": "In our tests of r²SCAN on three crystals like wurtzite, d₃₃ was 2 to 20% from the measured one, and a soft crystal's coefficients, or those whose electrons' and atoms' parts largely cancel, can be much further off."}, "notes": ["The remaining notes are on the crystal's structure and ground state.", "The gap in r²SCAN is typically 20 to 30% too narrow, by our tests."], "structure": {"cell": {"a": 10.147, "c": 8.536}, "sites": [["La", "3a", 0, 0, 0], ["Y", "9d", 0.5375, 0, 0], ["B", "3b", 0, 0, 0.5], ["B", "9e", 0.4609, 0, 0.5], ["O", "9e", 0.5962, 0, 0.5], ["O", "9e", 0.8646, 0, 0.5], ["O", "18f", 0.0061, 0.2018, 0.1731]], "relaxed_in": "r²SCAN", "starting_structure": "a calculated one from the Alexandria database"}, "values": {"largest_longitudinal_e_C_per_m2": null, "largest_longitudinal_d_pC_per_N": null, "largest_shear_d_pC_per_N": null, "size_of_hydrostatic_d_pC_per_N": null, "largest_longitudinal_g_mV_m_per_N": null, "largest_thickness_coupling_k2_percent": null, "largest_shear_thickness_coupling_k2_percent": null, "largest_clamped_film_e31f_C_per_m2": null, "largest_harvesting_figure_GPa": null, "e_C_per_m2": null, "d_pC_per_N": null}, "ground_state": {"method": "r²SCAN", "program": "dft", "energy_above_hull_meV_per_atom": 45, "magnetic_order": "none"}, "notes_on_the_results": {"notes": ["No reliable coefficients were found. A vibration at Γ is imaginary, at 41i cm⁻¹, so in r²SCAN the crystal would distort, unless zero-point motion or heat holds it. The response to a strain is given only at a minimum. That vibration's kinetic energy is 42% O, 33% Y and 24% La. Moving the atoms along the vibration at 41i cm⁻¹ would lower the space group to R3."]}, "run_times": {"this_property": ["r²SCAN DFPT Γ-point phonons, permittivity and Born charges with their ground state (20 atoms, 54 k-points, further k-points of its own for the field's response): 49 s on 16 vCPUs (Intel Xeon)."]}}